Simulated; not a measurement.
{"material": "amorphous Hf₀.₇Al₀.₃O₁.₈₅ on 4H-SiC", "family": "amorphous insulators on GaN and silicon carbide", "design": {"channel": "4H-SiC", "host": "Hf", "guest": "Al", "share": 0.3, "nitrogen": 0}, "what": "one periodic stack of amorphous Hf₀.₇Al₀.₃O₁.₈₅ and 4H-SiC(0001), with two interfaces", "formula": "Al10Hf24C120H24O75Si120", "method": "Quenched from the melt with the learned potential PET-MAD, and partly relaxed in r²SCAN with the channel's inner planes held. The barriers use this stack's line-up, HSE06 edges for the channel, and dielectric-dependent PBE0 edges for the vibrating glass. The channel is two mirrored halves, whose backs are capped with hydrogen and face each other across a gap.", "check_against_measurements": {"summary": "Barriers for holes were compared with 18 photoemission values from three groups, mostly of simple oxides on GaN. A change of insulator within one group's values was 0.63 eV off, against 1.03 eV for predicting no change, but among the metal oxides alone it was hardly better than predicting no change. Barriers for electrons failed the same check (1.6 eV off, no better than no change), and oxynitrides, the interface's own dipole and the other properties are unchecked.", "properties": {"barrier for holes": {"bar": "missed, with an error in a change of 0.63 eV, where 0.5 was allowed and predicting no change gives 1.03", "least_change_taken_as_resolved": "0.65 eV"}}, "failed": {"barrier for electrons": "an error in a change of 1.63 eV, against a bar of 0.50 and 1.60 for predicting no change"}}, "known_limit": "Against 12 measured cases on GaN and SiC, ten of this method's conduction edges were within about 0.8 eV, as often high as low. MgO's was about 3 eV too low, and that of an oxide of Al and Ti 1.5 eV too high. So a change in the barrier for electrons between insulators was no better than predicting none.", "caveats": ["By our own rule, a cell is partly crystallised if its cations' strongest Bragg peak is over half a perfect crystal's. Glassy ones have 0.15 to 0.4 of it, and some lie between.", "The hybrid's gaps of these glasses can miss those of real films by about 2 eV either way. Silica's is 9.9 eV against a measured 8.9 (Afanas'ev and Stesmans, 2000), and MgO's barriers on GaN are 2.3 eV for holes and 0.1 for electrons, against a measured 1.2 and 2.8 (Supardan and colleagues, 2019)."], "against_photoemission": "This very pair wasn't compared. In the check's Al₂Hf₂O₇ on 4H-SiC, the insulator's conduction edge over the channel's valence edge is 0.24 eV below one group's measured value, and the barrier for holes is 1.01 eV above one group's measured value. This design may miss by another amount.", "quench_ps": 13.8, "partly_crystallised": false, "strongest_bragg_peak_of_the_cations": 0.317, "barriers_ev": {"electrons": 0.908, "holes": 2.333}, "r2scan_gap_at_one_k_point_ev": 2.92, "largest_force_left_ev_angstrom": 0.108, "structure_from_learned_potential": {"lattice_angstrom": [[9.228, 5.328, 0.0], [-9.228, 5.328, 0.0], [0.0, 0.0, 43.393]], "sites_fractional": [["Si", 0.9975, 0.5018, 0.6302], ["Si", 0.171, 0.8343, 0.6334], ["Si", 0.0058, 0.9998, 0.6314], ["Si", 0.1653, 0.3348, 0.6308], ["Si", 0.3311, 0.6668, 0.6313], ["Si", 0.3345, 0.1679, 0.6315], ["Si", 0.4982, 0.4996, 0.6323], ["Si", 0.6692, 0.8381, 0.6326], ["Si", 0.4969, 0.996, 0.6314], ["Si", 0.6641, 0.3321, 0.6318], ["Si", 0.8339, 0.6663, 0.6338], ["Si", 0.8356, 0.1671, 0.6306], ["C", 0.1662, 0.6684, 0.6169], ["C", 0.3334, 0.0006, 0.6174], ["C", 0.1685, 0.1688, 0.6171], ["C", 0.3323, 0.5009, 0.6175], ["C", 0.4992, 0.8319, 0.617], ["C", 0.4993, 0.3336, 0.6168], ["C", 0.6674, 0.6682, 0.6189], ["C", 0.8386, 0.0017, 0.6171], ["C", 0.666, 0.1644, 0.618], ["C", 0.8301, 0.4994, 0.6173], ["C", 0.0026, 0.832, 0.6185], ["C", 0.9991, 0.3346, 0.6165], ["Si", 0.1667, 0.6676, 0.5735], ["Si", 0.3331, 0.9998, 0.5737], ["Si", 0.167, 0.1671, 0.5735], ["Si", 0.3333, 0.5003, 0.5736], ["Si", 0.4997, 0.8329, 0.5736], ["Si", 0.4998, 0.3334, 0.5736], ["Si", 0.6669, 0.6669, 0.5745], ["Si", 0.8344, 0.0001, 0.5736], ["Si", 0.6663, 0.1661, 0.5738], ["Si", 0.8323, 0.5001, 0.5737], ["Si", 0.0004, 0.8327, 0.5742], ["Si", 0.9997, 0.3334, 0.5731], ["C", 0.1667, 0.5, 0.5591], ["C", 0.3333, 0.8333, 0.5591], ["C", 0.1667, 1.0, 0.5591], ["C", 0.3333, 0.3333, 0.5591], ["C", 0.5, 0.6667, 0.5591], ["C", 0.5, 0.1667, 0.5591], ["C", 0.6667, 0.5, 0.5591], ["C", 0.8333, 0.8333, 0.5591], ["C", 0.6667, 1.0, 0.5591], ["C", 0.8333, 0.3333, 0.5591], ["C", 0.0, 0.6667, 0.5591], ["C", 0.0, 0.1667, 0.5591], ["Si", 0.1667, 0.5, 0.5155], ["Si", 0.3333, 0.8333, 0.5155], ["Si", 0.1667, 1.0, 0.5155], ["Si", 0.3333, 0.3333, 0.5155], ["Si", 0.5, 0.6667, 0.5155], ["Si", 0.5, 0.1667, 0.5155], ["Si", 0.6667, 0.5, 0.5155], ["Si", 0.8333, 0.8333, 0.5155], ["Si", 0.6667, 1.0, 0.5155], ["Si", 0.8333, 0.3333, 0.5155], ["Si", 0.0, 0.6667, 0.5155], ["Si", 0.0, 0.1667, 0.5155], ["C", 0.1667, 0.6667, 0.5009], ["C", 0.3333, 0.0, 0.5009], ["C", 0.1667, 0.1667, 0.5009], ["C", 0.3333, 0.5, 0.5009], ["C", 0.5, 0.8333, 0.5009], ["C", 0.5, 0.3333, 0.5009], ["C", 0.6667, 0.6667, 0.5009], ["C", 0.8333, 0.0, 0.5009], ["C", 0.6667, 0.1667, 0.5009], ["C", 0.8333, 0.5, 0.5009], ["C", 0.0, 0.8333, 0.5009], ["C", 0.0, 0.3333, 0.5009], ["Si", 0.1667, 0.6667, 0.4574], ["Si", 0.3333, 0.0, 0.4574], ["Si", 0.1667, 0.1667, 0.4574], ["Si", 0.3333, 0.5, 0.4574], ["Si", 0.5, 0.8333, 0.4574], ["Si", 0.5, 0.3333, 0.4574], ["Si", 0.6667, 0.6667, 0.4574], ["Si", 0.8333, 0.0, 0.4574], ["Si", 0.6667, 0.1667, 0.4574], ["Si", 0.8333, 0.5, 0.4574], ["Si", 0.0, 0.8333, 0.4574], ["Si", 0.0, 0.3333, 0.4574], ["C", 1.0, 0.5, 0.4431], ["C", 0.1667, 0.8333, 0.4431], ["C", 0.0, 0.0, 0.4431], ["C", 0.1667, 0.3333, 0.4431], ["C", 0.3333, 0.6667, 0.4431], ["C", 0.3333, 0.1667, 0.4431], ["C", 0.5, 0.5, 0.4431], ["C", 0.6667, 0.8333, 0.4431], ["C", 0.5, 1.0, 0.4431], ["C", 0.6667, 0.3333, 0.4431], ["C", 0.8333, 0.6667, 0.4431], ["C", 0.8333, 0.1667, 0.4431], ["Si", 1.0, 0.5, 0.3994], ["Si", 0.1667, 0.8333, 0.3994], ["Si", 0.0, 0.0, 0.3994], ["Si", 0.1667, 0.3333, 0.3994], ["Si", 0.3333, 0.6667, 0.3994], ["Si", 0.3333, 0.1667, 0.3994], ["Si", 0.5, 0.5, 0.3994], ["Si", 0.6667, 0.8333, 0.3994], ["Si", 0.5, 1.0, 0.3994], ["Si", 0.6667, 0.3333, 0.3994], ["Si", 0.8333, 0.6667, 0.3994], ["Si", 0.8333, 0.1667, 0.3994], ["C", 0.1667, 0.6667, 0.3849], ["C", 0.3333, 0.0, 0.3849], ["C", 0.1667, 0.1667, 0.3849], ["C", 0.3333, 0.5, 0.3849], ["C", 0.5, 0.8333, 0.3849], ["C", 0.5, 0.3333, 0.3849], ["C", 0.6667, 0.6667, 0.3849], ["C", 0.8333, 0.0, 0.3849], ["C", 0.6667, 0.1667, 0.3849], ["C", 0.8333, 0.5, 0.3849], ["C", 0.0, 0.8333, 0.3849], ["C", 0.0, 0.3333, 0.3849], ["H", 0.1667, 0.6667, 0.3602], ["H", 0.3333, 0.0, 0.3602], ["H", 0.1667, 0.1667, 0.3602], ["H", 0.3333, 0.5, 0.3602], ["H", 0.5, 0.8333, 0.3602], ["H", 0.5, 0.3333, 0.3602], ["H", 0.6667, 0.6667, 0.3602], ["H", 0.8333, 0.0, 0.3602], ["H", 0.6667, 0.1667, 0.3602], ["H", 0.8333, 0.5, 0.3602], ["H", 0.0, 0.8333, 0.3602], ["H", 0.0, 0.3333, 0.3602], ["Si", 0.9999, 0.5015, 0.9998], ["Si", 0.1692, 0.836, 0.9989], ["Si", 0.0004, 0.0004, 0.9982], ["Si", 0.1672, 0.3382, 0.0007], ["Si", 0.3362, 0.6741, 0.0003], ["Si", 0.3375, 0.1763, 0.9971], ["Si", 0.4985, 0.5032, 0.001], ["Si", 0.6701, 0.8365, 0.9995], ["Si", 0.5058, 0.0063, 0.9992], ["Si", 0.6679, 0.339, 1.0], ["Si", 0.8354, 0.6676, 0.9996], ["Si", 0.8352, 0.1686, 0.0007], ["C", 0.1684, 0.6701, 0.014], ["C", 0.3363, 0.0059, 0.0119], ["C", 0.1684, 0.1689, 0.0128], ["C", 0.3333, 0.5056, 0.0151], ["C", 0.5038, 0.8392, 0.0143], ["C", 0.4998, 0.3369, 0.0144], ["C", 0.6686, 0.6691, 0.014], ["C", 0.8355, 0.0013, 0.0141], ["C", 0.6685, 0.1708, 0.0143], ["C", 0.8346, 0.5021, 0.0148], ["C", 0.003, 0.8357, 0.0136], ["C", 0.0005, 0.3357, 0.0145], ["Si", 0.1669, 0.6673, 0.0578], ["Si", 0.3338, 0.0014, 0.0571], ["Si", 0.1672, 0.1667, 0.0572], ["Si", 0.3332, 0.5011, 0.0583], ["Si", 0.5009, 0.8346, 0.0579], ["Si", 0.4996, 0.3337, 0.0579], ["Si", 0.6672, 0.6671, 0.0578], ["Si", 0.8337, 0.9998, 0.0577], ["Si", 0.6668, 0.1672, 0.0579], ["Si", 0.8334, 0.5003, 0.058], ["Si", 0.0007, 0.8338, 0.0575], ["Si", 0.9999, 0.3338, 0.058], ["C", 0.1667, 0.5, 0.0724], ["C", 0.3333, 0.8333, 0.0724], ["C", 0.1667, 1.0, 0.0724], ["C", 0.3333, 0.3333, 0.0724], ["C", 0.5, 0.6667, 0.0724], ["C", 0.5, 0.1667, 0.0724], ["C", 0.6667, 0.5, 0.0724], ["C", 0.8333, 0.8333, 0.0724], ["C", 0.6667, 1.0, 0.0724], ["C", 0.8333, 0.3333, 0.0724], ["C", 0.0, 0.6667, 0.0724], ["C", 0.0, 0.1667, 0.0724], ["Si", 0.1667, 0.5, 0.116], ["Si", 0.3333, 0.8333, 0.116], ["Si", 0.1667, 1.0, 0.116], ["Si", 0.3333, 0.3333, 0.116], ["Si", 0.5, 0.6667, 0.116], ["Si", 0.5, 0.1667, 0.116], ["Si", 0.6667, 0.5, 0.116], ["Si", 0.8333, 0.8333, 0.116], ["Si", 0.6667, 1.0, 0.116], ["Si", 0.8333, 0.3333, 0.116], ["Si", 0.0, 0.6667, 0.116], ["Si", 0.0, 0.1667, 0.116], ["C", 0.1667, 0.6667, 0.1306], ["C", 0.3333, 0.0, 0.1306], ["C", 0.1667, 0.1667, 0.1306], ["C", 0.3333, 0.5, 0.1306], ["C", 0.5, 0.8333, 0.1306], ["C", 0.5, 0.3333, 0.1306], ["C", 0.6667, 0.6667, 0.1306], ["C", 0.8333, 0.0, 0.1306], ["C", 0.6667, 0.1667, 0.1306], ["C", 0.8333, 0.5, 0.1306], ["C", 0.0, 0.8333, 0.1306], ["C", 0.0, 0.3333, 0.1306], ["Si", 0.1667, 0.6667, 0.1741], ["Si", 0.3333, 0.0, 0.1741], ["Si", 0.1667, 0.1667, 0.1741], ["Si", 0.3333, 0.5, 0.1741], ["Si", 0.5, 0.8333, 0.1741], ["Si", 0.5, 0.3333, 0.1741], ["Si", 0.6667, 0.6667, 0.1741], ["Si", 0.8333, 0.0, 0.1741], ["Si", 0.6667, 0.1667, 0.1741], ["Si", 0.8333, 0.5, 0.1741], ["Si", 0.0, 0.8333, 0.1741], ["Si", 0.0, 0.3333, 0.1741], ["C", 1.0, 0.5, 0.1885], ["C", 0.1667, 0.8333, 0.1885], ["C", 0.0, 0.0, 0.1885], ["C", 0.1667, 0.3333, 0.1885], ["C", 0.3333, 0.6667, 0.1885], ["C", 0.3333, 0.1667, 0.1885], ["C", 0.5, 0.5, 0.1885], ["C", 0.6667, 0.8333, 0.1885], ["C", 0.5, 1.0, 0.1885], ["C", 0.6667, 0.3333, 0.1885], ["C", 0.8333, 0.6667, 0.1885], ["C", 0.8333, 0.1667, 0.1885], ["Si", 1.0, 0.5, 0.2321], ["Si", 0.1667, 0.8333, 0.2321], ["Si", 0.0, 0.0, 0.2321], ["Si", 0.1667, 0.3333, 0.2321], ["Si", 0.3333, 0.6667, 0.2321], ["Si", 0.3333, 0.1667, 0.2321], ["Si", 0.5, 0.5, 0.2321], ["Si", 0.6667, 0.8333, 0.2321], ["Si", 0.5, 1.0, 0.2321], ["Si", 0.6667, 0.3333, 0.2321], ["Si", 0.8333, 0.6667, 0.2321], ["Si", 0.8333, 0.1667, 0.2321], ["C", 0.1667, 0.6667, 0.2466], ["C", 0.3333, 0.0, 0.2466], ["C", 0.1667, 0.1667, 0.2466], ["C", 0.3333, 0.5, 0.2466], ["C", 0.5, 0.8333, 0.2466], ["C", 0.5, 0.3333, 0.2466], ["C", 0.6667, 0.6667, 0.2466], ["C", 0.8333, 0.0, 0.2466], ["C", 0.6667, 0.1667, 0.2466], ["C", 0.8333, 0.5, 0.2466], ["C", 0.0, 0.8333, 0.2466], ["C", 0.0, 0.3333, 0.2466], ["H", 0.1667, 0.6667, 0.2713], ["H", 0.3333, 0.0, 0.2713], ["H", 0.1667, 0.1667, 0.2713], ["H", 0.3333, 0.5, 0.2713], ["H", 0.5, 0.8333, 0.2713], ["H", 0.5, 0.3333, 0.2713], ["H", 0.6667, 0.6667, 0.2713], ["H", 0.8333, 0.0, 0.2713], ["H", 0.6667, 0.1667, 0.2713], ["H", 0.8333, 0.5, 0.2713], ["H", 0.0, 0.8333, 0.2713], ["H", 0.0, 0.3333, 0.2713], ["O", 0.1121, 0.6834, 0.7809], ["O", 0.9805, 0.392, 0.8511], ["O", 0.55, 0.2711, 0.7898], ["Hf", 0.0006, 0.149, 0.6962], ["O", 0.173, 0.4068, 0.8951], ["O", 0.8443, 0.6652, 0.6712], ["O", 0.2713, 0.1219, 0.8454], ["O", 0.1754, 0.8267, 0.96], ["O", 0.8262, 0.0135, 0.7233], ["O", 0.6896, 0.692, 0.8793], ["Hf", 0.9188, 0.2531, 0.8099], ["Hf", 0.1856, 0.2999, 0.7583], ["O", 0.2674, 0.2467, 0.7945], ["O", 0.1295, 0.1259, 0.7269], ["Hf", 0.7536, 0.3306, 0.8714], ["O", 0.1236, 0.1523, 0.9091], ["Al", 0.5941, 0.0093, 0.8228], ["Hf", 0.2122, 0.0118, 0.7048], ["O", 0.3348, 0.1654, 0.6697], ["O", 0.4355, 0.4771, 0.8514], ["O", 0.3554, 0.6682, 0.7912], ["O", 0.5137, 0.8381, 0.718], ["Al", 0.3907, 0.0802, 0.8664], ["O", 0.8382, 0.9918, 0.901], ["Hf", 0.1316, 0.4978, 0.6976], ["Hf", 0.4323, 0.3133, 0.8243], ["O", 0.7832, 0.5169, 0.8379], ["O", 0.9826, 0.8164, 0.9068], ["O", 0.1931, 0.9363, 0.7939], ["Hf", 0.3452, 0.862, 0.9293], ["O", 0.9991, 0.5092, 0.9624], ["O", 0.0199, 0.1713, 0.8389], ["Hf", 0.0916, 0.0428, 0.8147], ["O", 0.5532, 0.8843, 0.9076], ["O", 0.1801, 0.6861, 0.9099], ["Hf", 0.2728, 0.8015, 0.8127], ["O", 0.9402, 0.8869, 0.7833], ["O", 0.4256, 0.964, 0.8437], ["Hf", 0.8067, 0.9503, 0.7678], ["O", 0.5593, 0.5192, 0.8016], ["Al", 0.5018, 0.6738, 0.9466], ["O", 0.4635, 0.952, 0.7885], ["Hf", 0.5179, 0.3534, 0.6971], ["O", 0.6578, 0.8258, 0.9613], ["Hf", 0.149, 0.5706, 0.8712], ["O", 0.3422, 0.0077, 0.9035], ["Hf", 0.4959, 0.6586, 0.8208], ["O", 0.7409, 0.0612, 0.794], ["O", 0.1958, 0.8459, 0.6718], ["Hf", 0.8777, 0.6205, 0.7143], ["O", 0.9933, 0.9908, 0.961], ["O", 0.8849, 0.5318, 0.8951], ["Al", 0.9867, 0.973, 0.9217], ["O", 0.4817, 0.5106, 0.9633], ["O", 0.0545, 0.3196, 0.7239], ["Hf", 0.9128, 0.7101, 0.8642], ["O", 0.0402, 0.8281, 0.7277], ["O", 0.4871, 0.9785, 0.6697], ["O", 0.8406, 0.1648, 0.6694], ["O", 0.6408, 0.1437, 0.7297], ["O", 0.2556, 0.6648, 0.7248], ["Hf", 0.2852, 0.3524, 0.9282], ["Al", 0.039, 0.801, 0.7696], ["Hf", 0.0065, 0.2155, 0.8821], ["O", 0.9589, 0.8881, 0.8441], ["O", 0.6184, 0.7661, 0.7757], ["O", 0.9985, 0.5066, 0.6676], ["O", 0.4792, 0.3687, 0.9091], ["O", 0.1013, 0.7165, 0.8481], ["O", 0.5413, 0.2614, 0.857], ["O", 0.1731, 0.3468, 0.9633], ["Al", 0.5223, 0.2653, 0.9353], ["O", 0.1483, 0.3345, 0.669], ["Al", 0.6731, 0.8532, 0.8817], ["O", 0.9775, 0.5118, 0.7269], ["Al", 0.5269, 0.5277, 0.8871], ["O", 0.0321, 0.0101, 0.6696], ["O", 0.4845, 0.4827, 0.6696], ["Hf", 0.9844, 0.6476, 0.9344], ["O", 0.5113, 0.0102, 0.96], ["O", 0.8463, 0.6657, 0.9621], ["O", 0.3135, 0.6651, 0.6694], ["O", 0.3936, 0.1995, 0.7288], ["Al", 0.3467, 0.819, 0.6964], ["Hf", 0.4808, 0.1012, 0.7561], ["O", 0.8281, 0.1598, 0.9633], ["O", 0.6179, 0.2081, 0.91], ["Hf", 0.6625, 0.0174, 0.6977], ["Hf", 0.7026, 0.0858, 0.928], ["O", 0.102, 0.4098, 0.7821], ["O", 0.6776, 0.8684, 0.6689], ["O", 0.8559, 0.3872, 0.7871], ["O", 0.3575, 0.4718, 0.7385], ["O", 0.7309, 0.1746, 0.8411], ["O", 0.3567, 0.6946, 0.9618], ["O", 0.6198, 0.8586, 0.8419], ["O", 0.3369, 0.9438, 0.7245], ["O", 0.6714, 0.4876, 0.7242], ["Hf", 0.7281, 0.4799, 0.7925], ["Hf", 0.4307, 0.6762, 0.7487], ["O", 0.4331, 0.5826, 0.9117], ["O", 0.8514, 0.2425, 0.9], ["O", 0.6589, 0.34, 0.9628], ["O", 0.8622, 0.6336, 0.7642], ["O", 0.3555, 0.2033, 0.9584], ["Al", 0.0193, 0.506, 0.7667], ["O", 0.9965, 0.1396, 0.7819], ["O", 0.3211, 0.6618, 0.8455], ["O", 0.6497, 0.324, 0.6693]]}, "structure_after_r2scan": {"lattice_angstrom": [[9.228, 5.328, 0.0], [-9.228, 5.328, 0.0], [0.0, 0.0, 43.393]], "sites_fractional": [["Si", 0.9964, 0.4996, 0.6304], ["Si", 0.1699, 0.8316, 0.6332], ["Si", 0.0045, 0.9969, 0.6313], ["Si", 0.1642, 0.332, 0.6307], ["Si", 0.3301, 0.664, 0.6313], ["Si", 0.3335, 0.1653, 0.6316], ["Si", 0.4975, 0.4973, 0.6325], ["Si", 0.668, 0.8349, 0.6325], ["Si", 0.4958, 0.9933, 0.6316], ["Si", 0.6631, 0.3298, 0.6322], ["Si", 0.8329, 0.6639, 0.6339], ["Si", 0.8342, 0.1646, 0.631], ["C", 0.1653, 0.6658, 0.6169], ["C", 0.3329, 0.9985, 0.6174], ["C", 0.1677, 0.1666, 0.6172], ["C", 0.3318, 0.4984, 0.6176], ["C", 0.4982, 0.8296, 0.6171], ["C", 0.4986, 0.3317, 0.6171], ["C", 0.6664, 0.6658, 0.619], ["C", 0.8374, 0.9994, 0.6172], ["C", 0.665, 0.1625, 0.6183], ["C", 0.8294, 0.4972, 0.6175], ["C", 0.0014, 0.8295, 0.6185], ["C", 0.998, 0.3326, 0.6167], ["Si", 0.1664, 0.667, 0.5736], ["Si", 0.333, 0.9994, 0.5737], ["Si", 0.167, 0.1668, 0.5735], ["Si", 0.3332, 0.4998, 0.5737], ["Si", 0.4994, 0.8322, 0.5737], ["Si", 0.4997, 0.333, 0.5737], ["Si", 0.6667, 0.6663, 0.5745], ["Si", 0.8343, 0.9997, 0.5737], ["Si", 0.6661, 0.1657, 0.5739], ["Si", 0.8321, 0.4995, 0.5739], ["Si", 0.0002, 0.8321, 0.5742], ["Si", 0.9994, 0.3329, 0.5733], ["C", 0.1667, 0.5, 0.5591], ["C", 0.3333, 0.8333, 0.5591], ["C", 0.1667, 1.0, 0.5591], ["C", 0.3333, 0.3333, 0.5591], ["C", 0.5, 0.6667, 0.5591], ["C", 0.5, 0.1667, 0.5591], ["C", 0.6667, 0.5, 0.5591], ["C", 0.8333, 0.8333, 0.5591], ["C", 0.6667, 1.0, 0.5591], ["C", 0.8333, 0.3333, 0.5591], ["C", 0.0, 0.6667, 0.5591], ["C", 0.0, 0.1667, 0.5591], ["Si", 0.1667, 0.5, 0.5155], ["Si", 0.3333, 0.8333, 0.5155], ["Si", 0.1667, 1.0, 0.5155], ["Si", 0.3333, 0.3333, 0.5155], ["Si", 0.5, 0.6667, 0.5155], ["Si", 0.5, 0.1667, 0.5155], ["Si", 0.6667, 0.5, 0.5155], ["Si", 0.8333, 0.8333, 0.5155], ["Si", 0.6667, 1.0, 0.5155], ["Si", 0.8333, 0.3333, 0.5155], ["Si", 0.0, 0.6667, 0.5155], ["Si", 0.0, 0.1667, 0.5155], ["C", 0.1667, 0.6667, 0.5009], ["C", 0.3333, 0.0, 0.5009], ["C", 0.1667, 0.1667, 0.5009], ["C", 0.3333, 0.5, 0.5009], ["C", 0.5, 0.8333, 0.5009], ["C", 0.5, 0.3333, 0.5009], ["C", 0.6667, 0.6667, 0.5009], ["C", 0.8333, 0.0, 0.5009], ["C", 0.6667, 0.1667, 0.5009], ["C", 0.8333, 0.5, 0.5009], ["C", 0.0, 0.8333, 0.5009], ["C", 0.0, 0.3333, 0.5009], ["Si", 0.1667, 0.6667, 0.4574], ["Si", 0.3333, 0.0, 0.4574], ["Si", 0.1667, 0.1667, 0.4574], ["Si", 0.3333, 0.5, 0.4574], ["Si", 0.5, 0.8333, 0.4574], ["Si", 0.5, 0.3333, 0.4574], ["Si", 0.6667, 0.6667, 0.4574], ["Si", 0.8333, 0.0, 0.4574], ["Si", 0.6667, 0.1667, 0.4574], ["Si", 0.8333, 0.5, 0.4574], ["Si", 0.0, 0.8333, 0.4574], ["Si", 0.0, 0.3333, 0.4574], ["C", 1.0, 0.5, 0.4431], ["C", 0.1667, 0.8333, 0.4431], ["C", 0.0, 0.0, 0.4431], ["C", 0.1667, 0.3333, 0.4431], ["C", 0.3333, 0.6667, 0.4431], ["C", 0.3333, 0.1667, 0.4431], ["C", 0.5, 0.5, 0.4431], ["C", 0.6667, 0.8333, 0.4431], ["C", 0.5, 1.0, 0.4431], ["C", 0.6667, 0.3333, 0.4431], ["C", 0.8333, 0.6667, 0.4431], ["C", 0.8333, 0.1667, 0.4431], ["Si", 1.0, 0.5, 0.3994], ["Si", 0.1667, 0.8333, 0.3994], ["Si", 0.0, 0.0, 0.3994], ["Si", 0.1667, 0.3333, 0.3994], ["Si", 0.3333, 0.6667, 0.3994], ["Si", 0.3333, 0.1667, 0.3994], ["Si", 0.5, 0.5, 0.3994], ["Si", 0.6667, 0.8333, 0.3994], ["Si", 0.5, 1.0, 0.3994], ["Si", 0.6667, 0.3333, 0.3994], ["Si", 0.8333, 0.6667, 0.3994], ["Si", 0.8333, 0.1667, 0.3994], ["C", 0.1667, 0.6667, 0.3849], ["C", 0.3333, 0.0, 0.3849], ["C", 0.1667, 0.1667, 0.3849], ["C", 0.3333, 0.5, 0.3849], ["C", 0.5, 0.8333, 0.3849], ["C", 0.5, 0.3333, 0.3849], ["C", 0.6667, 0.6667, 0.3849], ["C", 0.8333, 0.0, 0.3849], ["C", 0.6667, 0.1667, 0.3849], ["C", 0.8333, 0.5, 0.3849], ["C", 0.0, 0.8333, 0.3849], ["C", 0.0, 0.3333, 0.3849], ["H", 0.1667, 0.6667, 0.3602], ["H", 0.3333, 0.0, 0.3602], ["H", 0.1667, 0.1667, 0.3602], ["H", 0.3333, 0.5, 0.3602], ["H", 0.5, 0.8333, 0.3602], ["H", 0.5, 0.3333, 0.3602], ["H", 0.6667, 0.6667, 0.3602], ["H", 0.8333, 0.0, 0.3602], ["H", 0.6667, 0.1667, 0.3602], ["H", 0.8333, 0.5, 0.3602], ["H", 0.0, 0.8333, 0.3602], ["H", 0.0, 0.3333, 0.3602], ["Si", 0.9985, 0.4991, 0.0002], ["Si", 0.167, 0.8329, 0.999], ["Si", 0.9985, 0.9979, 0.9982], ["Si", 0.1659, 0.3354, 0.0008], ["Si", 0.3347, 0.6709, 0.0004], ["Si", 0.336, 0.1736, 0.9975], ["Si", 0.4975, 0.5014, 0.0008], ["Si", 0.668, 0.8341, 0.9997], ["Si", 0.5035, 0.0032, 0.9994], ["Si", 0.6663, 0.3365, 0.0], ["Si", 0.8341, 0.6654, 0.9997], ["Si", 0.8333, 0.1661, 0.0008], ["C", 0.1673, 0.6678, 0.0141], ["C", 0.3344, 0.0033, 0.0119], ["C", 0.1668, 0.1666, 0.0128], ["C", 0.332, 0.503, 0.015], ["C", 0.502, 0.8368, 0.0145], ["C", 0.4989, 0.3355, 0.0144], ["C", 0.6676, 0.6673, 0.014], ["C", 0.8342, 0.9994, 0.0141], ["C", 0.6669, 0.1686, 0.0143], ["C", 0.833, 0.4999, 0.0149], ["C", 0.0016, 0.8338, 0.0137], ["C", 0.9992, 0.3334, 0.0145], ["Si", 0.1667, 0.6667, 0.0578], ["Si", 0.3333, 0.0007, 0.0571], ["Si", 0.1668, 0.1661, 0.0572], ["Si", 0.3329, 0.5006, 0.0582], ["Si", 0.5005, 0.8341, 0.0579], ["Si", 0.4994, 0.3335, 0.0578], ["Si", 0.6669, 0.6666, 0.0577], ["Si", 0.8333, 0.9993, 0.0577], ["Si", 0.6664, 0.1667, 0.0578], ["Si", 0.833, 0.4997, 0.058], ["Si", 0.0004, 0.8332, 0.0574], ["Si", 0.9996, 0.3332, 0.058], ["C", 0.1667, 0.5, 0.0724], ["C", 0.3333, 0.8333, 0.0724], ["C", 0.1667, 1.0, 0.0724], ["C", 0.3333, 0.3333, 0.0724], ["C", 0.5, 0.6667, 0.0724], ["C", 0.5, 0.1667, 0.0724], ["C", 0.6667, 0.5, 0.0724], ["C", 0.8333, 0.8333, 0.0724], ["C", 0.6667, 1.0, 0.0724], ["C", 0.8333, 0.3333, 0.0724], ["C", 0.0, 0.6667, 0.0724], ["C", 0.0, 0.1667, 0.0724], ["Si", 0.1667, 0.5, 0.116], ["Si", 0.3333, 0.8333, 0.116], ["Si", 0.1667, 1.0, 0.116], ["Si", 0.3333, 0.3333, 0.116], ["Si", 0.5, 0.6667, 0.116], ["Si", 0.5, 0.1667, 0.116], ["Si", 0.6667, 0.5, 0.116], ["Si", 0.8333, 0.8333, 0.116], ["Si", 0.6667, 1.0, 0.116], ["Si", 0.8333, 0.3333, 0.116], ["Si", 0.0, 0.6667, 0.116], ["Si", 0.0, 0.1667, 0.116], ["C", 0.1667, 0.6667, 0.1306], ["C", 0.3333, 0.0, 0.1306], ["C", 0.1667, 0.1667, 0.1306], ["C", 0.3333, 0.5, 0.1306], ["C", 0.5, 0.8333, 0.1306], ["C", 0.5, 0.3333, 0.1306], ["C", 0.6667, 0.6667, 0.1306], ["C", 0.8333, 0.0, 0.1306], ["C", 0.6667, 0.1667, 0.1306], ["C", 0.8333, 0.5, 0.1306], ["C", 0.0, 0.8333, 0.1306], ["C", 0.0, 0.3333, 0.1306], ["Si", 0.1667, 0.6667, 0.1741], ["Si", 0.3333, 0.0, 0.1741], ["Si", 0.1667, 0.1667, 0.1741], ["Si", 0.3333, 0.5, 0.1741], ["Si", 0.5, 0.8333, 0.1741], ["Si", 0.5, 0.3333, 0.1741], ["Si", 0.6667, 0.6667, 0.1741], ["Si", 0.8333, 0.0, 0.1741], ["Si", 0.6667, 0.1667, 0.1741], ["Si", 0.8333, 0.5, 0.1741], ["Si", 0.0, 0.8333, 0.1741], ["Si", 0.0, 0.3333, 0.1741], ["C", 1.0, 0.5, 0.1885], ["C", 0.1667, 0.8333, 0.1885], ["C", 0.0, 0.0, 0.1885], ["C", 0.1667, 0.3333, 0.1885], ["C", 0.3333, 0.6667, 0.1885], ["C", 0.3333, 0.1667, 0.1885], ["C", 0.5, 0.5, 0.1885], ["C", 0.6667, 0.8333, 0.1885], ["C", 0.5, 1.0, 0.1885], ["C", 0.6667, 0.3333, 0.1885], ["C", 0.8333, 0.6667, 0.1885], ["C", 0.8333, 0.1667, 0.1885], ["Si", 1.0, 0.5, 0.2321], ["Si", 0.1667, 0.8333, 0.2321], ["Si", 0.0, 0.0, 0.2321], ["Si", 0.1667, 0.3333, 0.2321], ["Si", 0.3333, 0.6667, 0.2321], ["Si", 0.3333, 0.1667, 0.2321], ["Si", 0.5, 0.5, 0.2321], ["Si", 0.6667, 0.8333, 0.2321], ["Si", 0.5, 1.0, 0.2321], ["Si", 0.6667, 0.3333, 0.2321], ["Si", 0.8333, 0.6667, 0.2321], ["Si", 0.8333, 0.1667, 0.2321], ["C", 0.1667, 0.6667, 0.2466], ["C", 0.3333, 0.0, 0.2466], ["C", 0.1667, 0.1667, 0.2466], ["C", 0.3333, 0.5, 0.2466], ["C", 0.5, 0.8333, 0.2466], ["C", 0.5, 0.3333, 0.2466], ["C", 0.6667, 0.6667, 0.2466], ["C", 0.8333, 0.0, 0.2466], ["C", 0.6667, 0.1667, 0.2466], ["C", 0.8333, 0.5, 0.2466], ["C", 0.0, 0.8333, 0.2466], ["C", 0.0, 0.3333, 0.2466], ["H", 0.1667, 0.6667, 0.2713], ["H", 0.3333, 0.0, 0.2713], ["H", 0.1667, 0.1667, 0.2713], ["H", 0.3333, 0.5, 0.2713], ["H", 0.5, 0.8333, 0.2713], ["H", 0.5, 0.3333, 0.2713], ["H", 0.6667, 0.6667, 0.2713], ["H", 0.8333, 0.0, 0.2713], ["H", 0.6667, 0.1667, 0.2713], ["H", 0.8333, 0.5, 0.2713], ["H", 0.0, 0.8333, 0.2713], ["H", 0.0, 0.3333, 0.2713], ["O", 0.1088, 0.6732, 0.7809], ["O", 0.9777, 0.3809, 0.8516], ["O", 0.547, 0.2616, 0.7897], ["Hf", 0.9987, 0.1422, 0.6962], ["O", 0.1685, 0.3983, 0.8954], ["O", 0.8418, 0.661, 0.6713], ["O", 0.2677, 0.1113, 0.8451], ["O", 0.1721, 0.8214, 0.9601], ["O", 0.8237, 0.0062, 0.7232], ["O", 0.6854, 0.6823, 0.8793], ["Hf", 0.9161, 0.2428, 0.81], ["Hf", 0.1835, 0.2901, 0.7581], ["O", 0.2645, 0.2384, 0.7947], ["O", 0.1264, 0.1167, 0.7267], ["Hf", 0.7493, 0.3207, 0.8717], ["O", 0.1208, 0.1451, 0.9095], ["Al", 0.5911, 0.0006, 0.8228], ["Hf", 0.2113, 0.0046, 0.7045], ["O", 0.3334, 0.1615, 0.6699], ["O", 0.4313, 0.4675, 0.8511], ["O", 0.3539, 0.6596, 0.7905], ["O", 0.5111, 0.8295, 0.7178], ["Al", 0.3864, 0.0703, 0.8664], ["O", 0.8355, 0.9807, 0.9012], ["Hf", 0.1293, 0.4903, 0.6973], ["Hf", 0.4299, 0.3041, 0.8242], ["O", 0.7808, 0.5085, 0.8376], ["O", 0.9801, 0.8087, 0.9067], ["O", 0.1903, 0.9262, 0.7936], ["Hf", 0.3394, 0.8536, 0.9297], ["O", 0.9977, 0.5055, 0.9628], ["O", 0.0164, 0.1605, 0.8392], ["Hf", 0.0886, 0.0332, 0.8145], ["O", 0.5487, 0.8709, 0.9085], ["O", 0.1765, 0.6771, 0.91], ["Hf", 0.2694, 0.7905, 0.8126], ["O", 0.9377, 0.8772, 0.7828], ["O", 0.422, 0.9541, 0.8439], ["Hf", 0.8053, 0.9423, 0.7674], ["O", 0.559, 0.511, 0.8018], ["Al", 0.5002, 0.6724, 0.9457], ["O", 0.4622, 0.9435, 0.7888], ["Hf", 0.5138, 0.3483, 0.6972], ["O", 0.6547, 0.8239, 0.9616], ["Hf", 0.1466, 0.5611, 0.8713], ["O", 0.337, 0.9981, 0.9034], ["Hf", 0.4938, 0.6497, 0.8205], ["O", 0.7396, 0.0495, 0.7946], ["O", 0.1945, 0.8407, 0.6717], ["Hf", 0.8764, 0.6102, 0.7137], ["O", 0.9908, 0.9858, 0.9611], ["O", 0.8802, 0.5217, 0.8954], ["Al", 0.9844, 0.9655, 0.9219], ["O", 0.481, 0.5101, 0.9631], ["O", 0.0543, 0.3126, 0.724], ["Hf", 0.9105, 0.7005, 0.8641], ["O", 0.0391, 0.8181, 0.7272], ["O", 0.4857, 0.9736, 0.6699], ["O", 0.8385, 0.1596, 0.6698], ["O", 0.6396, 0.1331, 0.7308], ["O", 0.2542, 0.6544, 0.7251], ["Hf", 0.2826, 0.3464, 0.9285], ["Al", 0.0366, 0.7913, 0.7692], ["Hf", 0.0035, 0.2073, 0.8822], ["O", 0.956, 0.8771, 0.8436], ["O", 0.617, 0.7574, 0.7752], ["O", 0.9961, 0.503, 0.6681], ["O", 0.4771, 0.3618, 0.9094], ["O", 0.0978, 0.7055, 0.8482], ["O", 0.5367, 0.2512, 0.8574], ["O", 0.1707, 0.3421, 0.9633], ["Al", 0.5199, 0.2589, 0.9355], ["O", 0.1458, 0.3287, 0.669], ["Al", 0.67, 0.8437, 0.8818], ["O", 0.9759, 0.5019, 0.7271], ["Al", 0.5219, 0.5187, 0.8869], ["O", 0.0302, 0.0055, 0.6695], ["O", 0.4843, 0.4805, 0.67], ["Hf", 0.9803, 0.6401, 0.9347], ["O", 0.5071, 0.0051, 0.9602], ["O", 0.8449, 0.662, 0.9622], ["O", 0.3116, 0.6599, 0.6694], ["O", 0.3921, 0.1907, 0.729], ["Al", 0.345, 0.8113, 0.6965], ["Hf", 0.4782, 0.092, 0.7562], ["O", 0.8246, 0.1564, 0.9634], ["O", 0.6133, 0.198, 0.9107], ["Hf", 0.66, 0.0092, 0.6975], ["Hf", 0.6979, 0.0752, 0.9287], ["O", 0.1004, 0.4001, 0.7821], ["O", 0.676, 0.862, 0.669], ["O", 0.8539, 0.3778, 0.7874], ["O", 0.3586, 0.4611, 0.7387], ["O", 0.727, 0.1667, 0.8408], ["O", 0.3545, 0.6902, 0.9619], ["O", 0.615, 0.8486, 0.8421], ["O", 0.3333, 0.9335, 0.7247], ["O", 0.6699, 0.4792, 0.7243], ["Hf", 0.7262, 0.4706, 0.792], ["Hf", 0.4302, 0.6661, 0.7482], ["O", 0.4285, 0.5748, 0.9115], ["O", 0.8447, 0.2288, 0.8998], ["O", 0.6563, 0.3363, 0.9629], ["O", 0.8609, 0.6237, 0.7638], ["O", 0.3534, 0.1987, 0.9587], ["Al", 0.0169, 0.4955, 0.7669], ["O", 0.994, 0.1303, 0.7818], ["O", 0.3163, 0.6494, 0.845], ["O", 0.6475, 0.3212, 0.6698]]}, "definitions": "The barrier for holes is the channel's valence edge less the insulator's, and that for electrons is the insulator's conduction edge less the channel's. By our own rule, the glass's valence edge passes over one filled level for every 20 anions, which in oxides usually puts it 0.2 to 0.7 eV under the highest, and with nitrogen can put it further. Its conduction edge passes over up to as many empty levels that are spread over fewer than ten atoms.", "run_times": ["r²SCAN and HSE06 on the channel's crystal (8 atoms): 8 s on 16 vCPUs (Intel Xeon).", "melt, quench and vibrations of the glass with PET-MAD, 6 runs (114 atoms): 2,317 to 2,909 s each on 4 vCPUs (AMD EPYC).", "r²SCAN relaxation of the glass in the DFT code, 6 runs (114 atoms): 196 to 564 s each on 16 vCPUs (AMD EPYC, Intel Xeon).", "levels of the glass in the DFT code, once with HSE06 and twice with dielectric-dependent PBE0, 6 runs (114 atoms): 466 to 752 s each on 16 vCPUs (AMD EPYC).", "melt and quench of the insulator on the channel with PET-MAD, 10 runs (277 atoms): 1,115 to 5,587 s each on 16 vCPUs (AMD EPYC, Intel Xeon).", "r²SCAN relaxation of the stack in the DFT code, 10 runs (373 atoms): 176 to 544 s each on 16 vCPUs (AMD EPYC, Intel Xeon)."]}